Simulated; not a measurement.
{"formula": "K2Cr3Cl2F6", "space_group": "P2_1/c", "property": "band gap", "method": {"name": "HSE06, without phonons or spin–orbit coupling", "program": "dft", "known_error": "In our tests on 44 magnetic insulators of 3d metals, HSE06 missed the measured gap, mostly an edge of absorption, by 0.7 eV on average, and was usually too wide."}, "notes": ["Whether the gap is direct is judged in the zone of the magnetic cell, which is twice as large as the crystal's primitive cell and folds its bands.", "Excitations within a partly filled d shell can absorb light far below this gap.", "The remaining notes are on the crystal's structure and ground state.", "r²SCAN+U can choose the wrong magnetic order, or give one to a crystal that really has none."], "caution": "The crystal's structure or ground state is in some doubt; see the notes after the results.", "values": {"band_gap_eV": 4.02, "gap_type": "indirect, but nearly direct", "least_direct_gap_eV": 4.04, "sizes_of_the_largest_moments_within_atomic_spheres_μB": {"Cr": 3.11}}, "structure": {"cell": {"a": 6.574, "b": 11.192, "c": 7.419, "beta": 122.76}, "sites": [["K", "4e", 0.3013, 0.0491, 0.6405], ["Cr", "2a", 0, 0, 0], ["Cr", "4e", 0.1585, 0.7463, 0.2761], ["Cl", "4e", 0.3374, 0.1701, 0.0333], ["F", "4e", 0.0533, 0.5832, 0.2911], ["F", "4e", 0.1372, 0.6864, 0.0129], ["F", "4e", 0.259, 0.5924, 0.7451]], "relaxed_in": "r²SCAN+U (U = 1 eV on Cr)", "starting_structure": "a measured one from the Crystallography Open Database"}, "ground_state": {"method": "r²SCAN+U", "program": "dft", "energy_above_hull_meV_per_atom": 0, "band_gap_eV": 2.16, "magnetic_order": "antiferromagnetic"}, "notes_on_the_results": {"notes": ["The remaining notes are on the crystal's structure and ground state.", "The lowest calculated mixture of competing phases rests on the fitted energy of Cr, with which that metal's compounds are usually off by 0.1 eV for each of its atoms, and seldom by over 0.3. Alloys and other metal-rich compounds of Cr are left out in r²SCAN+U, and one of them might lower the mixture."]}, "run_times": {"this_property": ["HSE06 single point with band energies (52 atoms, 8 k-points, bands at 4 k-points, spin-polarised): 1.8 min on 32 vCPUs (AMD EPYC)."]}}